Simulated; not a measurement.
{"material": "amorphous SiO₂/largely crystalline HfO₂ with an oxide layer of 50% Ba and 50% Sr", "family": "dipole layers between amorphous silica and largely crystalline hafnia", "design": {"dopant": "Ba", "codopant": "Sr", "share": 50}, "added_cations_1e14_per_cm2": {"Ba": 3.63, "Sr": 3.63}, "method": "Learned potentials made this structure. NEP89 quenched the two films, and PET-MAD relaxed them, and then, with every mass set to 25 u, melted the middle of the stack at 5000 K, held it at 3200 K for 4.5 ps, cooled it to 1400 K in 9 ps and then to 100 K, and relaxed it. r²SCAN at 500 eV (PAW, Γ point, dipole correction) then relaxed it for up to 12 steps, towards 0.12 eV/Å. Atoms tagged 0 stayed where the potentials put them, and those tagged 2 moved as one body. The undoped stacks' and crystalline oxides' values were calculated beforehand in the DFT code, with the same PAW files. A threshold shift is the vacuum step of a blank, which is the same stack with a layer of HfO₂, less this stack's.", "check_against_measurements": "This method missed its check: for six elements, differences between mean shifts were 0.32 V off, where 0.25 was allowed and predicting no change gives 0.44. That supports a large change's direction, and not its size. The other quantities are unchecked. No measured shift was compared for Ba. Measured with Sr alone, in other stacks: the most negative of five caps of unknown dose (Kirsch et al., Applied Physics Letters, 2008), whose shifts were 0.25 to 0.6 V in size (Sivasubramani et al., VLSI Symposium 2007).", "limits": "There is no silicon channel, gate metal or fixed charge, and the layer was put at the interface by hand. The potentials have no explicit long-range electrostatics. PET-MAD's energies favour large dipoles more than r²SCAN's do, so it probably exaggerates differences between layers. The slab's free faces can set its gap. The melt's height is fixed by an assumed volume for each oxide, which the added thickness mostly repeats.", "note": "This is one small glass. Its step scatters from glass to glass by 0.6 to 1.2 V, depending on the layer, so only the mean of many is a prediction. A state's shares are as the DFT code divides it among the atoms, and another division would give other shares.", "zero_of_the_shifts": "The blank only adds HfO₂ to HfO₂, which should shift nothing, yet its vacuum step lies 0.26 ± 0.05 V from that of the stack with no layer, for an unknown cause. So the zero of these shifts is unsure by about that much, and those from the blank were mostly more negative than the measured ones.", "threshold_shift_of_all_cells_V": {"mean": -1.174, "standard_error": 0.09, "cells": 127, "mean_from_the_stack_with_no_layer": -0.912}, "r2SCAN": {"vacuum_step_hafnia_less_silica_eV": -2.008, "slab_gap_eV": 2.994, "highest_filled_state_shares": {"Si": 0.05, "O": 0.94, "Hf": 0.0, "Sr": 0.0, "Ba": 0.01}, "lowest_empty_state_shares": {"Si": 0.0, "O": 0.39, "Hf": 0.61, "Sr": 0.0, "Ba": 0.0}, "threshold_shift_V": -0.014, "largest_force_left_eV_per_angstrom": 0.061, "dopants": {"Ba": {"effective_coordination_number": 5.51, "oxygen_bond_angstrom": 2.707, "share_of_its_oxygens_on_Si": 0.5, "share_of_its_oxygens_on_Hf": 0.59}, "Sr": {"effective_coordination_number": 5.69, "oxygen_bond_angstrom": 2.575, "share_of_its_oxygens_on_Si": 0.67, "share_of_its_oxygens_on_Hf": 0.39}}, "Si_O_Si_bridges": 42, "oxygens_on_one_Si": 12, "O_O_bonds": 0}, "structure_from_the_learned_potentials": {"cell_angstrom": [10.5, 10.5, 30.0], "elements": "Si O Si O Si O Si Si O O O Si O Si O O O Si O O O O Si O Si O O O O Si O O O O O O Si Si Si Si Si O O O O O Si O O O O O O O O O Si O O O Si Si O O O Si O Si O O Si Si O O Hf Hf O O Hf O Hf O O O O Hf Hf O Hf O Hf O O Hf O O O O O Hf O Hf O O O O Hf O O O O Hf O O Hf O O Hf Hf O O Hf O Hf Hf O Hf O O O Hf O O O Hf O O O O O O Hf Hf O O Sr Sr O Ba Ba Ba O O O O Sr O O Sr Ba", "tags": "0101000011111101111111011001100100101110100001111000001000010100110100101212211221211221122211122111212111112212111122111222121212212212221212221111111111111111", "positions_angstrom": [[3.743, 9.258, 7.59], [4.288, 4.303, 11.074], [0.996, 9.025, 6.749], [5.036, 5.489, 15.857], [5.669, 6.847, 7.756], [3.729, 0.395, 7.804], [1.188, 6.043, 6.43], [9.689, 3.949, 6.198], [7.743, 9.105, 12.673], [2.676, 8.747, 12.71], [7.436, 3.844, 12.656], [8.718, 1.254, 9.665], [1.418, 7.348, 10.413], [0.649, 4.542, 11.898], [6.398, 7.084, 9.182], [8.292, 6.918, 13.909], [3.347, 2.682, 13.751], [9.585, 5.993, 14.171], [0.254, 4.702, 10.338], [8.895, 0.048, 10.738], [9.907, 4.911, 12.95], [1.122, 3.017, 12.174], [3.985, 4.706, 6.551], [8.863, 0.69, 13.478], [2.482, 2.118, 12.505], [5.349, 4.508, 5.625], [6.988, 3.467, 7.459], [8.654, 2.612, 10.57], [5.197, 2.345, 17.931], [10.188, 5.199, 8.864], [9.614, 4.097, 7.825], [10.444, 9.359, 12.594], [8.946, 6.193, 9.148], [3.477, 3.138, 6.789], [1.472, 4.84, 15.345], [4.702, 2.614, 8.871], [3.945, 6.644, 15.92], [7.345, 7.52, 12.694], [4.559, 2.842, 10.502], [4.295, 1.884, 7.486], [7.313, 3.378, 11.148], [2.595, 9.152, 6.441], [4.532, 5.652, 7.801], [8.241, 4.316, 5.493], [0.747, 9.041, 8.36], [3.413, 1.859, 11.178], [1.756, 5.937, 14.178], [7.884, 6.88, 11.333], [3.181, 6.618, 14.449], [8.18, 1.117, 6.454], [0.695, 7.567, 6.082], [9.844, 1.242, 8.464], [0.072, 10.287, 6.261], [0.232, 5.026, 5.612], [1.568, 9.996, 10.618], [2.716, 5.594, 6.026], [6.854, 4.629, 6.307], [5.634, 1.477, 6.674], [7.288, 1.22, 8.865], [6.028, 2.363, 11.073], [9.772, 1.103, 6.812], [9.014, 10.126, 12.316], [5.046, 8.304, 7.254], [3.22, 8.6, 8.983], [7.052, 4.665, 10.155], [7.559, 6.175, 9.94], [6.85, 6.189, 6.817], [1.65, 8.686, 9.643], [0.929, 5.877, 8.04], [10.278, 2.436, 6.014], [1.525, 9.732, 12.229], [7.044, 1.832, 7.369], [9.352, 5.278, 15.608], [3.052, 3.06, 22.495], [6.806, 1.851, 16.689], [1.804, 6.552, 24.081], [5.907, 4.807, 24.505], [7.96, 2.775, 18.311], [0.454, 5.684, 17.206], [0.657, 4.803, 24.507], [1.804, 3.054, 24.081], [4.129, 1.208, 20.855], [8.302, 3.054, 22.495], [8.731, 1.26, 16.342], [0.727, 0.316, 17.075], [9.716, 8.302, 22.977], [7.054, 3.055, 24.081], [0.36, 7.74, 17.23], [3.139, 9.866, 20.356], [0.659, 8.303, 24.501], [4.466, 8.306, 22.977], [5.581, 10.056, 22.691], [4.153, 5.344, 20.43], [3.05, 6.532, 19.112], [1.432, 5.424, 19.008], [0.659, 1.305, 24.504], [8.301, 6.558, 22.494], [7.134, 1.39, 20.632], [2.825, 6.335, 17.1], [9.862, 1.69, 17.946], [3.1, 4.808, 24.453], [5.801, 8.958, 17.357], [0.33, 6.551, 22.691], [6.747, 3.215, 15.395], [7.312, 7.926, 20.141], [6.802, 10.197, 18.772], [8.124, 9.793, 20.278], [9.674, 8.319, 20.788], [0.332, 3.055, 22.691], [3.05, 10.054, 22.493], [9.403, 10.158, 18.822], [9.716, 4.803, 22.978], [2.152, 8.259, 19.455], [4.285, 10.108, 18.732], [0.688, 9.361, 18.407], [9.627, 4.691, 20.899], [8.351, 1.308, 24.453], [1.803, 10.053, 24.078], [8.906, 6.457, 20.203], [5.096, 7.094, 18.531], [4.445, 8.187, 16.037], [9.717, 1.305, 22.977], [5.908, 1.305, 24.506], [7.052, 6.555, 24.08], [5.486, 1.123, 19.41], [3.101, 8.305, 24.451], [5.729, 6.647, 20.368], [3.1, 1.306, 24.446], [9.269, 5.911, 18.363], [8.348, 4.806, 24.449], [4.466, 4.806, 22.978], [7.376, 8.082, 16.742], [8.352, 8.305, 24.453], [8.3, 10.056, 22.496], [8.18, 3.168, 20.306], [5.58, 3.055, 22.692], [3.051, 6.555, 22.494], [5.909, 8.308, 24.504], [7.172, 5.187, 20.123], [0.328, 10.054, 22.691], [1.547, 0.285, 19.703], [4.468, 1.305, 22.975], [7.054, 10.055, 24.082], [5.58, 6.557, 22.69], [4.468, 8.243, 20.912], [5.282, 4.364, 13.613], [9.101, 9.38, 15.504], [1.846, 5.436, 12.604], [3.742, 6.747, 11.036], [4.743, 9.619, 13.779], [1.67, 3.149, 20.278], [0.43, 6.923, 14.268], [5.944, 0.106, 16.113], [5.796, 7.308, 12.95], [1.859, 0.68, 12.973], [7.217, 5.568, 16.904], [0.468, 3.274, 17.55], [9.779, 2.026, 20.129], [8.959, 2.857, 14.226], [2.715, 2.634, 16.218]]}, "structure_after_r2SCAN": {"cell_angstrom": [10.5, 10.5, 30.0], "elements": "Si O Si O Si O Si Si O O O Si O Si O O O Si O O O O Si O Si O O O O Si O O O O O O Si Si Si Si Si O O O O O Si O O O O O O O O O Si O O O Si Si O O O Si O Si O O Si Si O O Hf Hf O O Hf O Hf O O O O Hf Hf O Hf O Hf O O Hf O O O O O Hf O Hf O O O O Hf O O O O Hf O O Hf O O Hf Hf O O Hf O Hf Hf O Hf O O O Hf O O O Hf O O O O O O Hf Hf O O Sr Sr O Ba Ba Ba O O O O Sr O O Sr Ba", "tags": "0101000011111101111111011001100100101110100001111000001000010100110100101212211221211221122211122111212111112212111122111222121212212212221212221111111111111111", "positions_angstrom": [[3.743, 9.258, 7.59], [4.289, 4.313, 11.052], [0.996, 9.025, 6.749], [5.184, 5.654, 15.707], [5.669, 6.847, 7.756], [3.729, 0.395, 7.804], [1.188, 6.043, 6.43], [9.689, 3.949, 6.198], [7.797, 9.119, 12.623], [2.739, 8.783, 12.667], [7.462, 3.935, 12.587], [8.72, 1.261, 9.648], [1.415, 7.369, 10.43], [0.702, 4.527, 11.822], [6.398, 7.084, 9.182], [8.376, 6.948, 13.854], [3.396, 2.684, 13.683], [9.682, 6.026, 14.052], [0.298, 4.644, 10.276], [8.926, 0.021, 10.669], [9.956, 4.954, 12.824], [1.13, 2.997, 12.15], [3.985, 4.706, 6.551], [8.89, 0.743, 13.352], [2.503, 2.117, 12.465], [5.349, 4.508, 5.625], [6.988, 3.467, 7.459], [8.655, 2.608, 10.566], [5.273, 2.452, 17.739], [10.188, 5.199, 8.864], [9.614, 4.097, 7.825], [10.479, 9.371, 12.585], [8.946, 6.193, 9.148], [3.477, 3.138, 6.789], [1.606, 4.833, 15.224], [4.702, 2.614, 8.871], [4.052, 6.763, 15.714], [7.391, 7.537, 12.665], [4.567, 2.853, 10.489], [4.295, 1.884, 7.486], [7.314, 3.399, 11.109], [2.595, 9.152, 6.441], [4.532, 5.652, 7.801], [8.241, 4.316, 5.493], [0.747, 9.041, 8.36], [3.419, 1.853, 11.136], [1.863, 5.916, 14.046], [7.898, 6.862, 11.313], [3.297, 6.596, 14.25], [8.18, 1.117, 6.454], [0.695, 7.567, 6.082], [9.844, 1.242, 8.464], [0.072, 10.287, 6.261], [0.232, 5.026, 5.612], [1.578, 10.017, 10.603], [2.716, 5.594, 6.026], [6.854, 4.629, 6.307], [5.634, 1.477, 6.674], [7.288, 1.22, 8.865], [6.032, 2.376, 11.077], [9.772, 1.103, 6.812], [9.057, 10.136, 12.242], [5.046, 8.304, 7.254], [3.22, 8.6, 8.983], [7.037, 4.658, 10.089], [7.555, 6.168, 9.923], [6.85, 6.189, 6.817], [1.652, 8.695, 9.643], [0.929, 5.877, 8.04], [10.278, 2.436, 6.014], [1.561, 9.742, 12.21], [7.044, 1.832, 7.369], [9.482, 5.273, 15.467], [3.137, 3.165, 22.227], [6.884, 1.936, 16.493], [1.888, 6.656, 23.813], [5.991, 4.911, 24.237], [8.06, 2.856, 18.097], [0.604, 5.749, 16.992], [0.741, 4.907, 24.239], [1.888, 3.159, 23.813], [4.2, 1.31, 20.603], [8.386, 3.158, 22.227], [8.801, 1.333, 16.149], [0.826, 0.404, 16.781], [9.8, 8.407, 22.709], [7.138, 3.159, 23.814], [0.462, 7.819, 16.972], [3.214, 9.968, 20.09], [0.744, 8.407, 24.233], [4.55, 8.411, 22.709], [5.665, 10.16, 22.423], [4.292, 5.435, 20.204], [3.168, 6.638, 18.905], [1.569, 5.509, 18.796], [0.743, 1.409, 24.236], [8.385, 6.662, 22.226], [7.21, 1.488, 20.41], [2.922, 6.483, 16.893], [9.936, 1.743, 17.749], [3.184, 4.912, 24.185], [5.866, 9.068, 17.116], [0.414, 6.655, 22.423], [6.83, 3.318, 15.239], [7.421, 8.039, 19.892], [6.912, 10.31, 18.516], [8.228, 9.903, 20.01], [9.776, 8.425, 20.54], [0.416, 3.159, 22.423], [3.134, 10.158, 22.225], [9.522, 10.216, 18.55], [9.801, 4.907, 22.71], [2.235, 8.364, 19.204], [4.39, 10.203, 18.49], [0.806, 9.434, 18.106], [9.726, 4.78, 20.64], [8.435, 1.412, 24.185], [1.887, 10.157, 23.81], [9.02, 6.56, 19.953], [5.2, 7.216, 18.298], [4.492, 8.327, 15.789], [9.801, 1.41, 22.709], [5.992, 1.409, 24.238], [7.136, 6.66, 23.812], [5.581, 1.216, 19.191], [3.185, 8.409, 24.184], [5.851, 6.752, 20.117], [3.185, 1.411, 24.178], [9.409, 6.013, 18.138], [8.432, 4.91, 24.182], [4.55, 4.91, 22.71], [7.448, 8.21, 16.506], [8.436, 8.41, 24.185], [8.385, 10.161, 22.228], [8.268, 3.266, 20.068], [5.664, 3.16, 22.424], [3.135, 6.66, 22.226], [5.993, 8.412, 24.236], [7.287, 5.291, 19.863], [0.412, 10.158, 22.423], [1.662, 0.414, 19.378], [4.553, 1.409, 22.707], [7.139, 10.16, 23.814], [5.664, 6.661, 22.422], [4.536, 8.333, 20.647], [5.296, 4.417, 13.547], [9.232, 9.464, 15.314], [1.922, 5.399, 12.487], [3.786, 6.781, 11.022], [4.869, 9.776, 13.55], [1.76, 3.224, 20.007], [0.55, 6.918, 14.145], [5.958, 0.23, 15.89], [5.841, 7.362, 12.922], [1.879, 0.691, 12.961], [7.341, 5.685, 16.698], [0.567, 3.313, 17.402], [9.842, 2.061, 19.943], [9.033, 2.912, 14.068], [2.739, 2.438, 16.104]]}, "run_times": ["melt and quench of 2 cells with the learned potential PET-MAD, 64 runs (160 atoms): 2,020 to 5,320 s each on 4 vCPUs (AMD EPYC, Intel Xeon).", "r²SCAN relaxation, 127 runs (160 atoms): 115 to 1,219 s each on 16 vCPUs (AMD EPYC, Intel Xeon).", "HSE06 single point, 4 runs (160 atoms): 393 to 486 s each on 16 vCPUs (AMD EPYC)."]}